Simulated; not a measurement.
{"fragment": "Ru(CO)", "formula": "RuCO", "covered_by": "O*, 18 in the cell, or 16.7 a nm²", "face": "RuAl(100)", "about": "Part of a network of reactions for the thermal atomic layer deposition of RuAl on itself. The slab was cut from the crystal at rev-vdW-DF2's lattice (a = 2.993 Å), and is 8.8 Å thick, with its lowest 57% of atoms held and Al outermost. In rev-vdW-DF2 it had the lowest surface energy of 8 endings of 5 low-index faces that aren't polar, each in its smallest cell, at chemical potentials midway between those of the film's equilibria with its two neighbouring solids. In rev-vdW-DF2's tests of this slab with Cl, CO and an adatom, a finer k-mesh than the energies' moved an energy of adsorption by up to 0.02 eV (0.9%), a wider cell (where the site was the same) by 0.02 eV (0.9%), and more held layers by 0.02 eV (1.2%), where the percentages are of those energies' mean size.", "method": "Plane-wave PAW DFT in our DFT code. rev-vdW-DF2 made the structures and vibrations, from starts that learned potentials proposed, and r²SCAN+rVV10, optB88-vdW and RPBE are single points on those structures. optB88-vdW is close kin to rev-vdW-DF2, so their agreement shows little. RPBE has no dispersion, so it binds large fragments too weakly, to the slab and to each other. A star marks what is adsorbed. Energies are electronic, with no zero-point energy unless they say so. PET-MAD ran with D3 dispersion. The slab is Al48Ru36, with its lowest 48 atoms held, in a cell of 1.07 nm² by 27.5 Å, with a dipole correction. Its k-mesh is 2×2 shifted for structures and 3×3 for energies, which are extrapolated from a Gaussian smearing of 0.2 eV. Each energy had a search for lower electronic states. rev-vdW-DF2's also tested for a magnet, and the other methods have spin only where it found one. In a bond or a structure the slab's atoms are marked (s) and the layer's (l), and z is from the slab's highest atom under the layer alone. Atoms count as bonded within 1.22 times the sum of their covalent radii plus 0.1 Å, and hollows of different stacking aren't told apart. Wavenumbers are with the slab held still, so by the reduced mass the stretch of a bond to one of its atoms is too low, by up to about half where that atom is much the lighter. The layer is held still too, so the stretch of a heavy atom's bond to one of its light atoms can be several times too low. The layer's copies are spectators, and whatever the equation names is added to them. Every structure has that same count, which stay whole on the slab but are arranged anew, and its energy is taken against the layer alone, as its own search arranged it, which needn't be the lowest way. What is added can squeeze the spectators into the rest of a small cell, which can cost more than on a wide face at this coverage. Only a metal atom that is added, bare or in a complex, may bond to spectators, and not if one of its ligands is their like. Any other bond to one counts as another species, and so as another step. Whether such a layer would form, or last at a process's temperature, isn't tested here.", "the_layer_alone_in_rev-vdW-DF2": {"copies_by_their_bonds": {"O to 2 Al and 2 Ru": 6, "O to 2 Al": 6, "O to 3 Al and 1 Ru": 6}, "copies_under_a_slab_atom": 6, "it_rebuilds_the_face": "It moves atoms of the slab by up to about 1.1 Å."}, "known_errors": ["Against 9 binding energies of H, O and small molecules on Ru, Rh and Ir, derived from measurements, the mean absolute error was 0.33 eV (29% of the mean size) in rev-vdW-DF2, 0.49 (43%) in r²SCAN+rVV10, 0.33 (29%) in optB88-vdW and 0.29 (25%) in RPBE. In rev-vdW-DF2, all of them were too strong. RPBE's error is mostly that of NH₃ and two alkanes, which it binds too weakly or not at all. In rev-vdW-DF2, 7 differences between them of over 0.2 eV (0.61 on average) were 25% off, and 100% had the right sign. So rev-vdW-DF2 missed our pass mark (0.2 eV and 25%, with differences under 50% off and 85% right in sign). Trends between faces are barely tested. No measured case had a halogen, a precursor or a large ligand, or was on Mo or a compound.", "In all 26 whole reactions that were checked against tabulated enthalpies (of metal halides, carbonyls and RuO₄), all four methods put the way from the gaseous precursor to the film too far uphill, by a mean 1.6 to 1.9 eV a molecule (47% to 57% of the mean size). Their spread doesn't show this error, and how it's shared among the steps is unknown.", "That check is of clean faces. Among spectators only two values were checked, water's binding among O on Ru and CO's barrier to burning among O on Rh (with 0.44 of a layer, against the measured 0.5), and the mean absolute error was 0.18 eV (20% of the mean size) in rev-vdW-DF2, 0.33 (37%) in r²SCAN+rVV10, 0.18 (21%) in optB88-vdW and 0.27 (30%) in RPBE. These are too few for a pass.", "A lower arrangement may exist. A fragment that is no step's reactant has seldom had such a start.", "Of 161 random states and tops on covered faces, a search twice as long from another seed found one lower by over 0.1 eV for 29 (18%), by 1.12 eV at most, and only a higher one for 25. It found one for 1 of the 2 that had none.", "In 14 random cases with no spin in the narrower cells, VASP's r²SCAN+rVV10 gave the saddles' heights over their two ends within 0.008 eV of this program's on average (1.0% of their mean size), and 0.04 eV at worst."], "search": "The learned potential PET-MAD relaxed 124 starts, and then 64 changes to the lowest. Some were set aside, as two spectators came within bonding distance (44 starts); one of the slab's atoms left its site (40 starts); it bonded to a spectator (1 start). Another learned potential relaxed the lowest again. DFT relaxed 5 of the proposed structures.", "reaction": "Ru(solid) + CH4(g) + H2O(g) → Ru(CO)* + 3 H2(g)", "its_energy_eV": {"covered": {"rev-vdW-DF2": 3.04, "r²SCAN+rVV10": 3.1, "optB88-vdW": 2.95, "RPBE": 3.28, "range": "0.33 eV, 11% of their mean size (0.15 eV without RPBE)", "signs": "agree"}, "clean": {"rev-vdW-DF2": 2.01, "r²SCAN+rVV10": 2.55, "optB88-vdW": 1.77, "RPBE": 1.86}}, "rise_from_the_clean_face_eV": {"rev-vdW-DF2": 1.04, "r²SCAN+rVV10": 0.55, "optB88-vdW": 1.17, "RPBE": 1.42, "range": "0.87 eV, 83% of their mean size (0.62 eV without RPBE)", "signs": "agree"}, "in_rev-vdW-DF2": {"bonded": "Ru to 3 Al and 1 Ru; Ru to a spectator's O (×2)", "bonded_on_the_clean_face": "Ru to 4 Al and 1 Ru", "bonds_to_the_slab_Å": {"Ru1–Al(s)": [2.48, 2.5, 2.66], "Ru1–Ru(s)": [3.01]}, "own_bonds_Å": {"Ru1–C2": 1.85, "C2–O3": 1.16}, "bader_charge_e": -0.25, "bader_charges_e": {"Ru1": -0.04, "C2": 0.88, "O3": -1.09}, "work_function_eV": {"the_layer_alone": 5.93, "with_it": 5.81}, "wavenumbers_cm-1": "52 72 132 157 206 371 422 499 1944", "to_the_nearest_spectators_Å": ["Ru1–O(l) 2.04", "Ru1–O(l) 2.21", "C2–O(l) 3.27"], "structure_Å": "Ru1 0.00 0.00 0.97; C2 -1.06 -0.91 2.18; O3 -1.74 -1.52 2.90; Ru(s) 0.36 -0.31 -2.01; Al(s) -1.81 -0.76 -0.58; Al(s) -0.29 1.76 -0.75; Al(s) 1.09 -2.02 -0.38; O(l) 1.84 -0.86 0.86; O(l) -1.14 1.89 0.84; O(l) -1.46 -3.55 0.29"}, "notes_on_the_results": {"doubts": ["Ru(CO)*, with the layer, moves an atom of the slab by about 1.72 Å, so it doesn't simply lie on the face as that was cut."]}, "run_times": ["a search for a fragment's layers with the learned potential PET-MAD (109 atoms): 3,048 s on 16 vCPUs (AMD EPYC).", "anneals by molecular dynamics, and relaxations with a learned potential, and not DFT (102 atoms): 70 s on one shared H100.", "relaxations with a learned potential, and not DFT, 2 runs (102 to 105 atoms): 1 to 2 s each on one shared H100.", "rev-vdW-DF2 relaxation of a slab in our DFT code, 7 runs (102 to 105 atoms): 47 to 449 s each on 16 vCPUs (AMD EPYC, Intel Xeon).", "rev-vdW-DF2 single point on a slab in our DFT code, with a search for lower electronic states, 6 runs (102 to 105 atoms): 25 to 1,007 s each on 16 vCPUs (AMD EPYC, Intel Xeon).", "a search for a fragment's poses with the learned potential PET-MAD (87 atoms): 589 s on 16 vCPUs (AMD EPYC).", "a search for a fragment's poses among spectators with the learned potential PET-MAD (105 atoms): 894 s on 16 vCPUs (AMD EPYC).", "r²SCAN+rVV10 single point on a slab in our DFT code, with a search for lower electronic states, 3 runs (102 to 105 atoms): 138 to 321 s each on 16 vCPUs (AMD EPYC, Intel Xeon).", "optB88-vdW single point on a slab in our DFT code, with a search for lower electronic states, 3 runs (102 to 105 atoms): 43 to 69 s each on 16 vCPUs (AMD EPYC, Intel Xeon).", "RPBE single point on a slab in our DFT code, with a search for lower electronic states, 3 runs (102 to 105 atoms): 52 to 78 s each on 16 vCPUs (AMD EPYC, Intel Xeon).", "rev-vdW-DF2 force constants of an adsorbate by finite differences in our DFT code (105 atoms): 460 s on 16 vCPUs (Intel Xeon)."]}